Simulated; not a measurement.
{"material": "amorphous Ba₀.₇La₀.₃O₁.₁₅ on GaN", "family": "amorphous insulators on GaN and silicon carbide", "design": {"channel": "GaN", "host": "Ba", "guest": "La", "share": 0.3, "nitrogen": 0}, "what": "one periodic stack of amorphous Ba₀.₇La₀.₃O₁.₁₅ and GaN(0001), with two interfaces", "formula": "Ba32Ga120La14H18N120O62", "method": "Quenched from the melt with the learned potential PET-MAD, and partly relaxed in r²SCAN with the channel's inner planes held. The barriers use this stack's line-up, HSE06 edges for the channel, and dielectric-dependent PBE0 edges for the vibrating glass. The channel is two mirrored halves, whose backs are capped with hydrogen and face each other across a gap.", "check_against_measurements": {"summary": "Barriers for holes were compared with 18 photoemission values from three groups, mostly of simple oxides on GaN. A change of insulator within one group's values was 0.63 eV off, against 1.03 eV for predicting no change, but among the metal oxides alone it was hardly better than predicting no change. Barriers for electrons failed the same check (1.6 eV off, no better than no change), and oxynitrides, the interface's own dipole and the other properties are unchecked.", "properties": {"barrier for holes": {"bar": "missed, with an error in a change of 0.63 eV, where 0.5 was allowed and predicting no change gives 1.03", "least_change_taken_as_resolved": "0.65 eV"}}, "failed": {"barrier for electrons": "an error in a change of 1.63 eV, against a bar of 0.50 and 1.60 for predicting no change"}}, "known_limit": "Against 12 measured cases on GaN and SiC, ten of this method's conduction edges were within about 0.8 eV, as often high as low. MgO's was about 3 eV too low, and that of an oxide of Al and Ti 1.5 eV too high. So a change in the barrier for electrons between insulators was no better than predicting none.", "caveats": ["By our own rule, a cell is partly crystallised if its cations' strongest Bragg peak is over half a perfect crystal's. Glassy ones have 0.15 to 0.4 of it, and some lie between.", "The hybrid's gaps of these glasses can miss those of real films by about 2 eV either way. Silica's is 9.9 eV against a measured 8.9 (Afanas'ev and Stesmans, 2000), and MgO's barriers on GaN are 2.3 eV for holes and 0.1 for electrons, against a measured 1.2 and 2.8 (Supardan and colleagues, 2019)."], "quench_ps": 13.8, "partly_crystallised": false, "strongest_bragg_peak_of_the_cations": 0.446, "barriers_ev": {"electrons": 0.853, "holes": 0.179}, "r2scan_gap_at_one_k_point_ev": 1.505, "largest_force_left_ev_angstrom": 0.149, "structure_from_learned_potential": {"lattice_angstrom": [[9.567, 5.524, 0.0], [-9.567, 5.524, 0.0], [0.0, 0.0, 55.884]], "sites_fractional": [["Ga", 0.9963, 0.5051, 0.5034], ["Ga", 0.1707, 0.8384, 0.5031], ["Ga", 0.9988, 0.9989, 0.5061], ["Ga", 0.1624, 0.335, 0.5049], ["Ga", 0.3306, 0.6632, 0.4935], ["Ga", 0.3357, 0.1696, 0.5048], ["Ga", 0.4972, 0.499, 0.5042], ["Ga", 0.6672, 0.8302, 0.5038], ["Ga", 0.4896, 0.9876, 0.5025], ["Ga", 0.6662, 0.3239, 0.5045], ["Ga", 0.8321, 0.6636, 0.4957], ["Ga", 0.834, 0.1671, 0.4933], ["N", 0.1647, 0.6682, 0.4903], ["N", 0.3339, 0.0036, 0.4905], ["N", 0.1642, 0.1672, 0.4928], ["N", 0.3293, 0.4942, 0.4903], ["N", 0.5017, 0.8283, 0.4895], ["N", 0.504, 0.335, 0.492], ["N", 0.6648, 0.6652, 0.4907], ["N", 0.8339, 0.9979, 0.4909], ["N", 0.66, 0.1568, 0.4903], ["N", 0.827, 0.4935, 0.4901], ["N", 0.9997, 0.8338, 0.4913], ["N", 0.9989, 0.3391, 0.4906], ["Ga", 0.164, 0.6675, 0.4549], ["Ga", 0.3335, 0.0016, 0.456], ["Ga", 0.1668, 0.1664, 0.4573], ["Ga", 0.3331, 0.4961, 0.455], ["Ga", 0.5029, 0.8356, 0.4547], ["Ga", 0.5003, 0.333, 0.4569], ["Ga", 0.6641, 0.6659, 0.4553], ["Ga", 0.8341, 0.9967, 0.4553], ["Ga", 0.6629, 0.1659, 0.4549], ["Ga", 0.8318, 0.4969, 0.4551], ["Ga", 0.002, 0.8359, 0.4556], ["Ga", 0.0036, 0.3371, 0.4551], ["N", 0.0, 0.5, 0.4441], ["N", 0.1667, 0.8333, 0.4441], ["N", 0.0, 0.0, 0.4441], ["N", 0.1667, 0.3333, 0.4441], ["N", 0.3333, 0.6667, 0.4441], ["N", 0.3333, 0.1667, 0.4441], ["N", 0.5, 0.5, 0.4441], ["N", 0.6667, 0.8333, 0.4441], ["N", 0.5, 0.0, 0.4441], ["N", 0.6667, 0.3333, 0.4441], ["N", 0.8333, 0.6667, 0.4441], ["N", 0.8333, 0.1667, 0.4441], ["Ga", 0.0, 0.5, 0.4091], ["Ga", 0.1667, 0.8333, 0.4091], ["Ga", 0.0, 0.0, 0.4091], ["Ga", 0.1667, 0.3333, 0.4091], ["Ga", 0.3333, 0.6667, 0.4091], ["Ga", 0.3333, 0.1667, 0.4091], ["Ga", 0.5, 0.5, 0.4091], ["Ga", 0.6667, 0.8333, 0.4091], ["Ga", 0.5, 0.0, 0.4091], ["Ga", 0.6667, 0.3333, 0.4091], ["Ga", 0.8333, 0.6667, 0.4091], ["Ga", 0.8333, 0.1667, 0.4091], ["N", 0.1667, 0.6667, 0.3977], ["N", 0.3333, 1.0, 0.3977], ["N", 0.1667, 0.1667, 0.3977], ["N", 0.3333, 0.5, 0.3977], ["N", 0.5, 0.8333, 0.3977], ["N", 0.5, 0.3333, 0.3977], ["N", 0.6667, 0.6667, 0.3977], ["N", 0.8333, 1.0, 0.3977], ["N", 0.6667, 0.1667, 0.3977], ["N", 0.8333, 0.5, 0.3977], ["N", 0.0, 0.8333, 0.3977], ["N", 1.0, 0.3333, 0.3977], ["Ga", 0.1667, 0.6667, 0.3626], ["Ga", 0.3333, 1.0, 0.3626], ["Ga", 0.1667, 0.1667, 0.3626], ["Ga", 0.3333, 0.5, 0.3626], ["Ga", 0.5, 0.8333, 0.3626], ["Ga", 0.5, 0.3333, 0.3626], ["Ga", 0.6667, 0.6667, 0.3626], ["Ga", 0.8333, 1.0, 0.3626], ["Ga", 0.6667, 0.1667, 0.3626], ["Ga", 0.8333, 0.5, 0.3626], ["Ga", 0.0, 0.8333, 0.3626], ["Ga", 1.0, 0.3333, 0.3626], ["N", 0.0, 0.5, 0.3512], ["N", 0.1667, 0.8333, 0.3512], ["N", 0.0, 0.0, 0.3512], ["N", 0.1667, 0.3333, 0.3512], ["N", 0.3333, 0.6667, 0.3512], ["N", 0.3333, 0.1667, 0.3512], ["N", 0.5, 0.5, 0.3512], ["N", 0.6667, 0.8333, 0.3512], ["N", 0.5, 0.0, 0.3512], ["N", 0.6667, 0.3333, 0.3512], ["N", 0.8333, 0.6667, 0.3512], ["N", 0.8333, 0.1667, 0.3512], ["Ga", 0.0, 0.5, 0.3162], ["Ga", 0.1667, 0.8333, 0.3162], ["Ga", 0.0, 0.0, 0.3162], ["Ga", 0.1667, 0.3333, 0.3162], ["Ga", 0.3333, 0.6667, 0.3162], ["Ga", 0.3333, 0.1667, 0.3162], ["Ga", 0.5, 0.5, 0.3162], ["Ga", 0.6667, 0.8333, 0.3162], ["Ga", 0.5, 0.0, 0.3162], ["Ga", 0.6667, 0.3333, 0.3162], ["Ga", 0.8333, 0.6667, 0.3162], ["Ga", 0.8333, 0.1667, 0.3162], ["N", 0.1667, 0.6667, 0.3047], ["N", 0.3333, 1.0, 0.3047], ["N", 0.1667, 0.1667, 0.3047], ["N", 0.3333, 0.5, 0.3047], ["N", 0.5, 0.8333, 0.3047], ["N", 0.5, 0.3333, 0.3047], ["N", 0.6667, 0.6667, 0.3047], ["N", 0.8333, 1.0, 0.3047], ["N", 0.6667, 0.1667, 0.3047], ["N", 0.8333, 0.5, 0.3047], ["N", 0.0, 0.8333, 0.3047], ["N", 1.0, 0.3333, 0.3047], ["H", 0.3333, 1.0, 0.2865], ["H", 0.1667, 0.1667, 0.2865], ["H", 0.3333, 0.5, 0.2865], ["H", 0.5, 0.8333, 0.2865], ["H", 0.6667, 0.6667, 0.2865], ["H", 0.6667, 0.1667, 0.2865], ["H", 0.8333, 0.5, 0.2865], ["H", 0.0, 0.8333, 0.2865], ["H", 1.0, 0.3333, 0.2865], ["Ga", 0.9996, 0.4976, 0.9966], ["Ga", 0.1581, 0.8288, 0.9994], ["Ga", 0.9845, 0.9831, 0.0051], ["Ga", 0.1668, 0.3338, 0.997], ["Ga", 0.3375, 0.6724, 0.9976], ["Ga", 0.3276, 0.161, 0.9973], ["Ga", 0.5023, 0.5079, 0.9989], ["Ga", 0.6869, 0.8349, 0.0028], ["Ga", 0.5056, 0.0029, 0.0063], ["Ga", 0.6635, 0.3404, 0.9966], ["Ga", 0.8314, 0.6829, 0.0025], ["Ga", 0.8365, 0.1626, 0.9978], ["N", 0.1672, 0.6658, 0.0101], ["N", 0.3332, 0.9965, 0.0105], ["N", 0.1591, 0.1591, 0.0097], ["N", 0.332, 0.5025, 0.0101], ["N", 0.511, 0.8357, 0.0102], ["N", 0.4933, 0.3318, 0.0098], ["N", 0.661, 0.6623, 0.0145], ["N", 0.8334, 0.0068, 0.0146], ["N", 0.6716, 0.1746, 0.01], ["N", 0.8333, 0.5076, 0.0088], ["N", 0.0031, 0.8308, 0.015], ["N", 0.9989, 0.3323, 0.0099], ["Ga", 0.1662, 0.6656, 0.0454], ["Ga", 0.3309, 0.9998, 0.0466], ["Ga", 0.1669, 0.1676, 0.0457], ["Ga", 0.3331, 0.5001, 0.0454], ["Ga", 0.5004, 0.8308, 0.0468], ["Ga", 0.4995, 0.3335, 0.0452], ["Ga", 0.6654, 0.6649, 0.0482], ["Ga", 0.833, 0.0017, 0.0483], ["Ga", 0.6706, 0.1708, 0.0463], ["Ga", 0.8341, 0.5008, 0.0452], ["Ga", 0.0006, 0.8324, 0.0486], ["Ga", 0.0007, 0.3336, 0.0452], ["N", 0.0, 0.5, 0.0579], ["N", 0.1667, 0.8333, 0.0579], ["N", 0.0, 0.0, 0.0579], ["N", 0.1667, 0.3333, 0.0579], ["N", 0.3333, 0.6667, 0.0579], ["N", 0.3333, 0.1667, 0.0579], ["N", 0.5, 0.5, 0.0579], ["N", 0.6667, 0.8333, 0.0579], ["N", 0.5, 0.0, 0.0579], ["N", 0.6667, 0.3333, 0.0579], ["N", 0.8333, 0.6667, 0.0579], ["N", 0.8333, 0.1667, 0.0579], ["Ga", 0.0, 0.5, 0.0929], ["Ga", 0.1667, 0.8333, 0.0929], ["Ga", 0.0, 0.0, 0.0929], ["Ga", 0.1667, 0.3333, 0.0929], ["Ga", 0.3333, 0.6667, 0.0929], ["Ga", 0.3333, 0.1667, 0.0929], ["Ga", 0.5, 0.5, 0.0929], ["Ga", 0.6667, 0.8333, 0.0929], ["Ga", 0.5, 0.0, 0.0929], ["Ga", 0.6667, 0.3333, 0.0929], ["Ga", 0.8333, 0.6667, 0.0929], ["Ga", 0.8333, 0.1667, 0.0929], ["N", 0.1667, 0.6667, 0.1044], ["N", 0.3333, 1.0, 0.1044], ["N", 0.1667, 0.1667, 0.1044], ["N", 0.3333, 0.5, 0.1044], ["N", 0.5, 0.8333, 0.1044], ["N", 0.5, 0.3333, 0.1044], ["N", 0.6667, 0.6667, 0.1044], ["N", 0.8333, 1.0, 0.1044], ["N", 0.6667, 0.1667, 0.1044], ["N", 0.8333, 0.5, 0.1044], ["N", 0.0, 0.8333, 0.1044], ["N", 1.0, 0.3333, 0.1044], ["Ga", 0.1667, 0.6667, 0.1394], ["Ga", 0.3333, 1.0, 0.1394], ["Ga", 0.1667, 0.1667, 0.1394], ["Ga", 0.3333, 0.5, 0.1394], ["Ga", 0.5, 0.8333, 0.1394], ["Ga", 0.5, 0.3333, 0.1394], ["Ga", 0.6667, 0.6667, 0.1394], ["Ga", 0.8333, 1.0, 0.1394], ["Ga", 0.6667, 0.1667, 0.1394], ["Ga", 0.8333, 0.5, 0.1394], ["Ga", 0.0, 0.8333, 0.1394], ["Ga", 1.0, 0.3333, 0.1394], ["N", 0.0, 0.5, 0.1509], ["N", 0.1667, 0.8333, 0.1509], ["N", 0.0, 0.0, 0.1509], ["N", 0.1667, 0.3333, 0.1509], ["N", 0.3333, 0.6667, 0.1509], ["N", 0.3333, 0.1667, 0.1509], ["N", 0.5, 0.5, 0.1509], ["N", 0.6667, 0.8333, 0.1509], ["N", 0.5, 0.0, 0.1509], ["N", 0.6667, 0.3333, 0.1509], ["N", 0.8333, 0.6667, 0.1509], ["N", 0.8333, 0.1667, 0.1509], ["Ga", 0.0, 0.5, 0.1859], ["Ga", 0.1667, 0.8333, 0.1859], ["Ga", 0.0, 0.0, 0.1859], ["Ga", 0.1667, 0.3333, 0.1859], ["Ga", 0.3333, 0.6667, 0.1859], ["Ga", 0.3333, 0.1667, 0.1859], ["Ga", 0.5, 0.5, 0.1859], ["Ga", 0.6667, 0.8333, 0.1859], ["Ga", 0.5, 0.0, 0.1859], ["Ga", 0.6667, 0.3333, 0.1859], ["Ga", 0.8333, 0.6667, 0.1859], ["Ga", 0.8333, 0.1667, 0.1859], ["N", 0.1667, 0.6667, 0.1974], ["N", 0.3333, 1.0, 0.1974], ["N", 0.1667, 0.1667, 0.1974], ["N", 0.3333, 0.5, 0.1974], ["N", 0.5, 0.8333, 0.1974], ["N", 0.5, 0.3333, 0.1974], ["N", 0.6667, 0.6667, 0.1974], ["N", 0.8333, 1.0, 0.1974], ["N", 0.6667, 0.1667, 0.1974], ["N", 0.8333, 0.5, 0.1974], ["N", 0.0, 0.8333, 0.1974], ["N", 1.0, 0.3333, 0.1974], ["H", 0.3333, 1.0, 0.2156], ["H", 0.1667, 0.1667, 0.2156], ["H", 0.3333, 0.5, 0.2156], ["H", 0.5, 0.8333, 0.2156], ["H", 0.6667, 0.6667, 0.2156], ["H", 0.6667, 0.1667, 0.2156], ["H", 0.8333, 0.5, 0.2156], ["H", 0.0, 0.8333, 0.2156], ["H", 1.0, 0.3333, 0.2156], ["O", 0.3112, 0.093, 0.6529], ["O", 0.4756, 0.94, 0.5339], ["Ba", 0.0826, 0.8545, 0.888], ["Ba", 0.3714, 0.0259, 0.5646], ["O", 0.9179, 0.357, 0.6247], ["Ba", 0.618, 0.2074, 0.7427], ["O", 0.1853, 0.3359, 0.9644], ["La", 0.1072, 0.9566, 0.6245], ["O", 0.142, 0.7092, 0.9207], ["O", 0.2904, 0.9593, 0.8547], ["La", 0.1713, 0.4518, 0.6989], ["Ba", 0.4151, 0.6904, 0.5544], ["O", 0.7403, 0.4529, 0.8236], ["O", 0.9833, 0.5495, 0.5339], ["O", 0.1586, 0.9465, 0.8017], ["O", 0.8881, 0.8764, 0.9187], ["La", 0.2164, 0.9895, 0.7594], ["O", 0.3302, 0.3672, 0.693], ["O", 0.1506, 0.2037, 0.6224], ["Ba", 0.5821, 0.6172, 0.6894], ["O", 0.0275, 0.733, 0.6355], ["O", 0.9991, 0.485, 0.9638], ["O", 0.3573, 0.714, 0.9653], ["O", 0.8231, 0.8532, 0.7003], ["O", 0.8246, 0.1039, 0.9667], ["Ba", 0.5438, 0.1195, 0.6324], ["O", 0.8752, 0.4098, 0.7495], ["Ba", 0.8391, 0.3673, 0.666], ["Ba", 0.9242, 0.651, 0.945], ["Ba", 0.3938, 0.3879, 0.7411], ["O", 0.4967, 0.2636, 0.91], ["O", 0.1097, 0.8376, 0.9687], ["O", 0.9772, 0.9857, 0.5383], ["Ba", 0.3572, 0.3407, 0.8828], ["O", 0.8563, 0.8869, 0.6169], ["O", 0.393, 0.849, 0.6342], ["O", 0.5808, 0.9844, 0.9216], ["Ba", 0.088, 0.0606, 0.6974], ["Ba", 0.9542, 0.2232, 0.7447], ["La", 0.2084, 0.5291, 0.9405], ["O", 0.7229, 0.0309, 0.6471], ["La", 0.3904, 0.3343, 0.6321], ["Ba", 0.8867, 0.37, 0.8372], ["O", 0.1957, 0.4919, 0.739], ["Ba", 0.8748, 0.5763, 0.7185], ["Ba", 0.5139, 0.3728, 0.8057], ["O", 0.4831, 0.7857, 0.6914], ["O", 0.074, 0.5772, 0.6861], ["Ba", 0.7724, 0.6071, 0.6237], ["La", 0.1747, 0.0668, 0.8386], ["Ba", 0.8657, 0.0022, 0.8795], ["La", 0.5789, 0.8142, 0.6265], ["La", 0.0819, 0.5997, 0.7675], ["La", 0.9207, 0.1482, 0.6214], ["Ba", 0.1664, 0.1868, 0.5643], ["Ba", 0.753, 0.2301, 0.9382], ["Ba", 0.2993, 0.837, 0.8157], ["O", 0.9089, 0.1294, 0.5804], ["Ba", 0.6403, 0.8068, 0.9415], ["O", 0.6137, 0.3978, 0.7156], ["Ba", 0.5902, 0.415, 0.561], ["O", 0.5509, 0.5609, 0.9677], ["O", 0.3502, 0.2951, 0.8369], ["O", 0.1843, 0.8599, 0.5349], ["La", 0.4603, 0.2297, 0.6883], ["O", 0.6907, 0.2917, 0.5358], ["O", 0.6518, 0.3384, 0.9641], ["O", 0.773, 0.1754, 0.8662], ["O", 0.6137, 0.1437, 0.6849], ["La", 0.0347, 0.7254, 0.5628], ["O", 0.1653, 0.6351, 0.5805], ["Ba", 0.4483, 0.7816, 0.7378], ["O", 0.6729, 0.8368, 0.536], ["O", 0.1268, 0.1162, 0.8795], ["La", 0.8166, 0.8681, 0.5725], ["O", 0.6007, 0.8547, 0.5855], ["O", 0.5142, 0.5848, 0.634], ["O", 0.0771, 0.6064, 0.8086], ["O", 0.4256, 0.2096, 0.7677], ["O", 0.8014, 0.6495, 0.578], ["O", 0.7035, 0.0181, 0.7343], ["O", 0.9898, 0.7402, 0.754], ["La", 0.4519, 0.3549, 0.9449], ["O", 0.3543, 0.1883, 0.537], ["Ba", 0.2926, 0.8466, 0.6775], ["Ba", 0.99, 0.3952, 0.5656], ["O", 0.6027, 0.3714, 0.6536], ["O", 0.1404, 0.3597, 0.5363], ["O", 0.9451, 0.8604, 0.8492], ["O", 0.304, 0.0348, 0.7131], ["Ba", 0.5337, 0.0911, 0.8831], ["Ba", 0.1583, 0.6114, 0.6248], ["Ba", 0.7147, 0.0762, 0.5495], ["O", 0.1278, 0.9414, 0.5849], ["O", 0.9698, 0.2344, 0.6972], ["O", 0.5675, 0.641, 0.7391], ["O", 0.488, 0.5243, 0.5357], ["Ba", 0.3361, 0.9198, 0.944], ["O", 0.2922, 0.8179, 0.7679], ["La", 0.7126, 0.0037, 0.6911], ["O", 0.3143, 0.142, 0.9647], ["Ba", 0.909, 0.7148, 0.8134], ["Ba", 0.8125, 0.8424, 0.7452], ["Ba", 0.0413, 0.0599, 0.9502], ["O", 0.8337, 0.8348, 0.9803], ["O", 0.0781, 0.0792, 0.7424], ["O", 0.3553, 0.4756, 0.9204], ["O", 0.4594, 0.2621, 0.5995]]}, "structure_after_r2scan": {"lattice_angstrom": [[9.567, 5.524, 0.0], [-9.567, 5.524, 0.0], [0.0, 0.0, 55.884]], "sites_fractional": [["Ga", 0.9977, 0.5069, 0.5045], ["Ga", 0.1725, 0.839, 0.504], ["Ga", 0.0009, 0.0025, 0.506], ["Ga", 0.1615, 0.3349, 0.505], ["Ga", 0.3311, 0.6633, 0.4947], ["Ga", 0.3371, 0.171, 0.5046], ["Ga", 0.4969, 0.4986, 0.5046], ["Ga", 0.6689, 0.8293, 0.504], ["Ga", 0.4937, 0.9903, 0.5032], ["Ga", 0.6675, 0.3243, 0.5046], ["Ga", 0.8343, 0.6646, 0.4969], ["Ga", 0.8353, 0.1694, 0.4925], ["N", 0.1659, 0.6692, 0.4906], ["N", 0.3362, 0.004, 0.4908], ["N", 0.1659, 0.1688, 0.4924], ["N", 0.3296, 0.4946, 0.4904], ["N", 0.5024, 0.8285, 0.49], ["N", 0.5057, 0.3364, 0.4919], ["N", 0.6664, 0.6649, 0.4908], ["N", 0.8345, 0.9992, 0.4907], ["N", 0.6611, 0.1585, 0.4899], ["N", 0.8292, 0.495, 0.4904], ["N", 0.0018, 0.8355, 0.4918], ["N", 0.9999, 0.3416, 0.4904], ["Ga", 0.1644, 0.6676, 0.4554], ["Ga", 0.3339, 0.0017, 0.4564], ["Ga", 0.1671, 0.1669, 0.4573], ["Ga", 0.3331, 0.4965, 0.4554], ["Ga", 0.5025, 0.8353, 0.4552], ["Ga", 0.5006, 0.3335, 0.457], ["Ga", 0.6647, 0.6657, 0.4557], ["Ga", 0.8341, 0.9965, 0.4554], ["Ga", 0.6624, 0.166, 0.455], ["Ga", 0.832, 0.4972, 0.4556], ["Ga", 0.0022, 0.8358, 0.4561], ["Ga", 0.0043, 0.3382, 0.4552], ["N", 0.0, 0.5, 0.4441], ["N", 0.1667, 0.8333, 0.4441], ["N", 0.0, 0.0, 0.4441], ["N", 0.1667, 0.3333, 0.4441], ["N", 0.3333, 0.6667, 0.4441], ["N", 0.3333, 0.1667, 0.4441], ["N", 0.5, 0.5, 0.4441], ["N", 0.6667, 0.8333, 0.4441], ["N", 0.5, 0.0, 0.4441], ["N", 0.6667, 0.3333, 0.4441], ["N", 0.8333, 0.6667, 0.4441], ["N", 0.8333, 0.1667, 0.4441], ["Ga", 0.0, 0.5, 0.4091], ["Ga", 0.1667, 0.8333, 0.4091], ["Ga", 0.0, 0.0, 0.4091], ["Ga", 0.1667, 0.3333, 0.4091], ["Ga", 0.3333, 0.6667, 0.4091], ["Ga", 0.3333, 0.1667, 0.4091], ["Ga", 0.5, 0.5, 0.4091], ["Ga", 0.6667, 0.8333, 0.4091], ["Ga", 0.5, 0.0, 0.4091], ["Ga", 0.6667, 0.3333, 0.4091], ["Ga", 0.8333, 0.6667, 0.4091], ["Ga", 0.8333, 0.1667, 0.4091], ["N", 0.1667, 0.6667, 0.3977], ["N", 0.3333, 1.0, 0.3977], ["N", 0.1667, 0.1667, 0.3977], ["N", 0.3333, 0.5, 0.3977], ["N", 0.5, 0.8333, 0.3977], ["N", 0.5, 0.3333, 0.3977], ["N", 0.6667, 0.6667, 0.3977], ["N", 0.8333, 1.0, 0.3977], ["N", 0.6667, 0.1667, 0.3977], ["N", 0.8333, 0.5, 0.3977], ["N", 0.0, 0.8333, 0.3977], ["N", 1.0, 0.3333, 0.3977], ["Ga", 0.1667, 0.6667, 0.3626], ["Ga", 0.3333, 1.0, 0.3626], ["Ga", 0.1667, 0.1667, 0.3626], ["Ga", 0.3333, 0.5, 0.3626], ["Ga", 0.5, 0.8333, 0.3626], ["Ga", 0.5, 0.3333, 0.3626], ["Ga", 0.6667, 0.6667, 0.3626], ["Ga", 0.8333, 1.0, 0.3626], ["Ga", 0.6667, 0.1667, 0.3626], ["Ga", 0.8333, 0.5, 0.3626], ["Ga", 0.0, 0.8333, 0.3626], ["Ga", 1.0, 0.3333, 0.3626], ["N", 0.0, 0.5, 0.3512], ["N", 0.1667, 0.8333, 0.3512], ["N", 0.0, 0.0, 0.3512], ["N", 0.1667, 0.3333, 0.3512], ["N", 0.3333, 0.6667, 0.3512], ["N", 0.3333, 0.1667, 0.3512], ["N", 0.5, 0.5, 0.3512], ["N", 0.6667, 0.8333, 0.3512], ["N", 0.5, 0.0, 0.3512], ["N", 0.6667, 0.3333, 0.3512], ["N", 0.8333, 0.6667, 0.3512], ["N", 0.8333, 0.1667, 0.3512], ["Ga", 0.0, 0.5, 0.3162], ["Ga", 0.1667, 0.8333, 0.3162], ["Ga", 0.0, 0.0, 0.3162], ["Ga", 0.1667, 0.3333, 0.3162], ["Ga", 0.3333, 0.6667, 0.3162], ["Ga", 0.3333, 0.1667, 0.3162], ["Ga", 0.5, 0.5, 0.3162], ["Ga", 0.6667, 0.8333, 0.3162], ["Ga", 0.5, 0.0, 0.3162], ["Ga", 0.6667, 0.3333, 0.3162], ["Ga", 0.8333, 0.6667, 0.3162], ["Ga", 0.8333, 0.1667, 0.3162], ["N", 0.1667, 0.6667, 0.3047], ["N", 0.3333, 1.0, 0.3047], ["N", 0.1667, 0.1667, 0.3047], ["N", 0.3333, 0.5, 0.3047], ["N", 0.5, 0.8333, 0.3047], ["N", 0.5, 0.3333, 0.3047], ["N", 0.6667, 0.6667, 0.3047], ["N", 0.8333, 1.0, 0.3047], ["N", 0.6667, 0.1667, 0.3047], ["N", 0.8333, 0.5, 0.3047], ["N", 0.0, 0.8333, 0.3047], ["N", 1.0, 0.3333, 0.3047], ["H", 0.3333, 1.0, 0.2865], ["H", 0.1667, 0.1667, 0.2865], ["H", 0.3333, 0.5, 0.2865], ["H", 0.5, 0.8333, 0.2865], ["H", 0.6667, 0.6667, 0.2865], ["H", 0.6667, 0.1667, 0.2865], ["H", 0.8333, 0.5, 0.2865], ["H", 0.0, 0.8333, 0.2865], ["H", 1.0, 0.3333, 0.2865], ["Ga", 0.0008, 0.4986, 0.9967], ["Ga", 0.1582, 0.8289, 0.9992], ["Ga", 0.9853, 0.9841, 0.0047], ["Ga", 0.1678, 0.3338, 0.9965], ["Ga", 0.3378, 0.672, 0.9976], ["Ga", 0.3279, 0.1611, 0.9973], ["Ga", 0.504, 0.5079, 0.999], ["Ga", 0.6873, 0.8357, 0.0016], ["Ga", 0.5061, 0.0031, 0.0061], ["Ga", 0.6634, 0.3396, 0.9965], ["Ga", 0.8316, 0.6835, 0.0019], ["Ga", 0.8385, 0.1644, 0.998], ["N", 0.1684, 0.6667, 0.0102], ["N", 0.3335, 0.9967, 0.0106], ["N", 0.1598, 0.1601, 0.0097], ["N", 0.3329, 0.5026, 0.01], ["N", 0.5109, 0.8357, 0.0102], ["N", 0.4941, 0.3317, 0.01], ["N", 0.6622, 0.6643, 0.0143], ["N", 0.8333, 0.006, 0.0144], ["N", 0.6724, 0.1745, 0.0101], ["N", 0.8336, 0.508, 0.0087], ["N", 0.0031, 0.8313, 0.0148], ["N", 0.0014, 0.3338, 0.01], ["Ga", 0.1662, 0.6658, 0.0452], ["Ga", 0.3309, 0.9997, 0.0463], ["Ga", 0.1667, 0.1676, 0.0455], ["Ga", 0.333, 0.5, 0.0451], ["Ga", 0.5009, 0.8309, 0.0465], ["Ga", 0.4994, 0.3335, 0.0451], ["Ga", 0.6656, 0.6653, 0.0479], ["Ga", 0.8328, 0.0014, 0.048], ["Ga", 0.6706, 0.1708, 0.0461], ["Ga", 0.8341, 0.5012, 0.0449], ["Ga", 0.0005, 0.8324, 0.0483], ["Ga", 0.0012, 0.3338, 0.0451], ["N", 0.0, 0.5, 0.0579], ["N", 0.1667, 0.8333, 0.0579], ["N", 0.0, 0.0, 0.0579], ["N", 0.1667, 0.3333, 0.0579], ["N", 0.3333, 0.6667, 0.0579], ["N", 0.3333, 0.1667, 0.0579], ["N", 0.5, 0.5, 0.0579], ["N", 0.6667, 0.8333, 0.0579], ["N", 0.5, 0.0, 0.0579], ["N", 0.6667, 0.3333, 0.0579], ["N", 0.8333, 0.6667, 0.0579], ["N", 0.8333, 0.1667, 0.0579], ["Ga", 0.0, 0.5, 0.0929], ["Ga", 0.1667, 0.8333, 0.0929], ["Ga", 0.0, 0.0, 0.0929], ["Ga", 0.1667, 0.3333, 0.0929], ["Ga", 0.3333, 0.6667, 0.0929], ["Ga", 0.3333, 0.1667, 0.0929], ["Ga", 0.5, 0.5, 0.0929], ["Ga", 0.6667, 0.8333, 0.0929], ["Ga", 0.5, 0.0, 0.0929], ["Ga", 0.6667, 0.3333, 0.0929], ["Ga", 0.8333, 0.6667, 0.0929], ["Ga", 0.8333, 0.1667, 0.0929], ["N", 0.1667, 0.6667, 0.1044], ["N", 0.3333, 1.0, 0.1044], ["N", 0.1667, 0.1667, 0.1044], ["N", 0.3333, 0.5, 0.1044], ["N", 0.5, 0.8333, 0.1044], ["N", 0.5, 0.3333, 0.1044], ["N", 0.6667, 0.6667, 0.1044], ["N", 0.8333, 1.0, 0.1044], ["N", 0.6667, 0.1667, 0.1044], ["N", 0.8333, 0.5, 0.1044], ["N", 0.0, 0.8333, 0.1044], ["N", 1.0, 0.3333, 0.1044], ["Ga", 0.1667, 0.6667, 0.1394], ["Ga", 0.3333, 1.0, 0.1394], ["Ga", 0.1667, 0.1667, 0.1394], ["Ga", 0.3333, 0.5, 0.1394], ["Ga", 0.5, 0.8333, 0.1394], ["Ga", 0.5, 0.3333, 0.1394], ["Ga", 0.6667, 0.6667, 0.1394], ["Ga", 0.8333, 1.0, 0.1394], ["Ga", 0.6667, 0.1667, 0.1394], ["Ga", 0.8333, 0.5, 0.1394], ["Ga", 0.0, 0.8333, 0.1394], ["Ga", 1.0, 0.3333, 0.1394], ["N", 0.0, 0.5, 0.1509], ["N", 0.1667, 0.8333, 0.1509], ["N", 0.0, 0.0, 0.1509], ["N", 0.1667, 0.3333, 0.1509], ["N", 0.3333, 0.6667, 0.1509], ["N", 0.3333, 0.1667, 0.1509], ["N", 0.5, 0.5, 0.1509], ["N", 0.6667, 0.8333, 0.1509], ["N", 0.5, 0.0, 0.1509], ["N", 0.6667, 0.3333, 0.1509], ["N", 0.8333, 0.6667, 0.1509], ["N", 0.8333, 0.1667, 0.1509], ["Ga", 0.0, 0.5, 0.1859], ["Ga", 0.1667, 0.8333, 0.1859], ["Ga", 0.0, 0.0, 0.1859], ["Ga", 0.1667, 0.3333, 0.1859], ["Ga", 0.3333, 0.6667, 0.1859], ["Ga", 0.3333, 0.1667, 0.1859], ["Ga", 0.5, 0.5, 0.1859], ["Ga", 0.6667, 0.8333, 0.1859], ["Ga", 0.5, 0.0, 0.1859], ["Ga", 0.6667, 0.3333, 0.1859], ["Ga", 0.8333, 0.6667, 0.1859], ["Ga", 0.8333, 0.1667, 0.1859], ["N", 0.1667, 0.6667, 0.1974], ["N", 0.3333, 1.0, 0.1974], ["N", 0.1667, 0.1667, 0.1974], ["N", 0.3333, 0.5, 0.1974], ["N", 0.5, 0.8333, 0.1974], ["N", 0.5, 0.3333, 0.1974], ["N", 0.6667, 0.6667, 0.1974], ["N", 0.8333, 1.0, 0.1974], ["N", 0.6667, 0.1667, 0.1974], ["N", 0.8333, 0.5, 0.1974], ["N", 0.0, 0.8333, 0.1974], ["N", 1.0, 0.3333, 0.1974], ["H", 0.3333, 1.0, 0.2156], ["H", 0.1667, 0.1667, 0.2156], ["H", 0.3333, 0.5, 0.2156], ["H", 0.5, 0.8333, 0.2156], ["H", 0.6667, 0.6667, 0.2156], ["H", 0.6667, 0.1667, 0.2156], ["H", 0.8333, 0.5, 0.2156], ["H", 0.0, 0.8333, 0.2156], ["H", 1.0, 0.3333, 0.2156], ["O", 0.33, 0.1, 0.6509], ["O", 0.4998, 0.9555, 0.5346], ["Ba", 0.0873, 0.8564, 0.8866], ["Ba", 0.3948, 0.0482, 0.5639], ["O", 0.9246, 0.37, 0.6225], ["Ba", 0.6423, 0.2013, 0.7411], ["O", 0.1892, 0.3376, 0.9639], ["La", 0.1176, 0.9625, 0.6242], ["O", 0.1437, 0.698, 0.9209], ["O", 0.3004, 0.962, 0.8548], ["La", 0.1961, 0.4422, 0.6993], ["Ba", 0.4314, 0.7051, 0.556], ["O", 0.7466, 0.4678, 0.8225], ["O", 0.9878, 0.5574, 0.5347], ["O", 0.1733, 0.9455, 0.8011], ["O", 0.8973, 0.8692, 0.917], ["La", 0.241, 0.9853, 0.7588], ["O", 0.3583, 0.3676, 0.6889], ["O", 0.1752, 0.2231, 0.6205], ["Ba", 0.608, 0.5992, 0.6837], ["O", 0.0431, 0.736, 0.6293], ["O", 0.0028, 0.4873, 0.9641], ["O", 0.3583, 0.7116, 0.9652], ["O", 0.8369, 0.8281, 0.7014], ["O", 0.8319, 0.111, 0.967], ["Ba", 0.5518, 0.1078, 0.6312], ["O", 0.9013, 0.4052, 0.7461], ["Ba", 0.8458, 0.3238, 0.6687], ["Ba", 0.925, 0.6491, 0.944], ["Ba", 0.4332, 0.3958, 0.7415], ["O", 0.4947, 0.2636, 0.91], ["O", 0.1092, 0.835, 0.9684], ["O", 0.983, 0.0031, 0.5381], ["Ba", 0.3666, 0.3514, 0.8816], ["O", 0.8796, 0.9121, 0.6168], ["O", 0.4275, 0.8387, 0.6385], ["O", 0.5726, 0.9778, 0.9217], ["Ba", 0.0989, 0.0413, 0.6984], ["Ba", 0.9832, 0.2178, 0.7466], ["La", 0.2078, 0.5309, 0.9402], ["O", 0.7536, 0.0502, 0.6495], ["La", 0.411, 0.3338, 0.6327], ["Ba", 0.8866, 0.3799, 0.8367], ["O", 0.2289, 0.4896, 0.7395], ["Ba", 0.9066, 0.574, 0.7154], ["Ba", 0.5267, 0.4012, 0.8026], ["O", 0.5127, 0.7648, 0.6975], ["O", 0.1002, 0.5629, 0.6829], ["Ba", 0.7922, 0.5629, 0.6222], ["La", 0.1927, 0.0726, 0.8374], ["Ba", 0.8785, 0.0096, 0.8773], ["La", 0.6211, 0.8194, 0.6283], ["La", 0.0985, 0.5926, 0.7668], ["La", 0.941, 0.1648, 0.6211], ["Ba", 0.1772, 0.1999, 0.5647], ["Ba", 0.7479, 0.2207, 0.938], ["Ba", 0.3037, 0.8275, 0.816], ["O", 0.9186, 0.1404, 0.5807], ["Ba", 0.6107, 0.7701, 0.937], ["O", 0.6368, 0.4086, 0.7134], ["Ba", 0.6075, 0.4288, 0.5604], ["O", 0.5558, 0.5569, 0.9679], ["O", 0.3565, 0.3054, 0.8357], ["O", 0.1996, 0.8625, 0.5355], ["La", 0.4741, 0.2212, 0.6885], ["O", 0.6939, 0.2921, 0.5357], ["O", 0.6489, 0.3321, 0.9641], ["O", 0.7799, 0.1769, 0.8657], ["O", 0.6198, 0.1196, 0.6918], ["La", 0.0626, 0.7338, 0.5656], ["O", 0.189, 0.636, 0.5816], ["Ba", 0.4786, 0.7568, 0.7457], ["O", 0.6827, 0.8355, 0.536], ["O", 0.1407, 0.122, 0.8791], ["La", 0.8345, 0.8725, 0.5735], ["O", 0.6202, 0.8451, 0.5873], ["O", 0.5647, 0.5886, 0.6366], ["O", 0.0773, 0.6022, 0.8081], ["O", 0.4472, 0.2094, 0.7659], ["O", 0.8243, 0.6547, 0.5774], ["O", 0.7327, 0.0044, 0.7376], ["O", 0.018, 0.7326, 0.7518], ["La", 0.451, 0.3527, 0.9448], ["O", 0.3585, 0.1954, 0.5365], ["Ba", 0.3423, 0.8445, 0.683], ["Ba", 0.9937, 0.4029, 0.5679], ["O", 0.6235, 0.3488, 0.6542], ["O", 0.1293, 0.3546, 0.536], ["O", 0.96, 0.8748, 0.8475], ["O", 0.3155, 0.0252, 0.7128], ["Ba", 0.5374, 0.0913, 0.8824], ["Ba", 0.1794, 0.6167, 0.6277], ["Ba", 0.7514, 0.0864, 0.5462], ["O", 0.1439, 0.9559, 0.5842], ["O", 0.9915, 0.2222, 0.6993], ["O", 0.5894, 0.6193, 0.7637], ["O", 0.4858, 0.5238, 0.536], ["Ba", 0.3364, 0.92, 0.9432], ["O", 0.3114, 0.8095, 0.7691], ["La", 0.7307, 0.9829, 0.6954], ["O", 0.3138, 0.1402, 0.9648], ["Ba", 0.9156, 0.7213, 0.8111], ["Ba", 0.8357, 0.8211, 0.7474], ["Ba", 0.0305, 0.048, 0.9493], ["O", 0.8346, 0.8343, 0.9797], ["O", 0.0861, 0.0572, 0.743], ["O", 0.3867, 0.5095, 0.9208], ["O", 0.4937, 0.2729, 0.5996]]}, "definitions": "The barrier for holes is the channel's valence edge less the insulator's, and that for electrons is the insulator's conduction edge less the channel's. By our own rule, the glass's valence edge passes over one filled level for every 20 anions, which in oxides usually puts it 0.2 to 0.7 eV under the highest, and with nitrogen can put it further. Its conduction edge passes over up to as many empty levels that are spread over fewer than ten atoms.", "run_times": ["r²SCAN and HSE06 on the channel's crystal (4 atoms): 11 s on 16 vCPUs (Intel Xeon).", "melt, quench and vibrations of the glass with PET-MAD, 6 runs (86 atoms): 1,152 to 1,899 s each on 4 vCPUs (AMD EPYC).", "r²SCAN relaxation of the glass in the DFT code, 6 runs (86 atoms): 140 to 1,143 s each on 16 vCPUs (AMD EPYC, Intel Xeon).", "levels of the glass in the DFT code, once with HSE06 and twice with dielectric-dependent PBE0, 6 runs (86 atoms): 268 to 925 s each on 16 vCPUs (AMD EPYC, Intel Xeon).", "melt and quench of the insulator on the channel with PET-MAD, 10 runs (276 atoms): 622 to 3,044 s each on 16 vCPUs (AMD EPYC, Intel Xeon).", "r²SCAN relaxation of the stack in the DFT code, 10 runs (366 atoms): 561 to 1,652 s each on 16 vCPUs (AMD EPYC, Intel Xeon)."]}